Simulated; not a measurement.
{"reaction": "Al(OMe)3 + H2S → Al(OMe)2(SH) + MeOH", "what": "Exchange of OMe in trimethoxoaluminium with H2S, in the gas", "ligands": {"OMe": "methoxo", "SH": "sulfanyl"}, "about": "Each species is calculated as one uncharged molecule in vacuum, in its lowest form found, whatever its form in a real solid, liquid or vapour. Molecules are chosen to fill series, and some have never been made.", "series": ["Exchange of OMe in M(OMe)3 with H2S, in the gas", "Exchange of X in AlX3 with H2S, in the gas", "Exchange of OMe in Al(OMe)3 with a co-reactant, in the gas"], "method": {"program": "The DFT code, in Gaussian basis sets, with all electrons and scalar relativity (X2C).", "structures": "Shapes, conformers and spins were searched with the learned potential OrbMol-v2. The lowest few of each spin were then relaxed in PBE0-D3(BJ), which also gave the harmonic vibrations. That used x2c-TZVPPall on C and H, and the energies' basis on other atoms.", "energies": "Single points on those structures, each with a search for lower electronic states, in x2c-TZVPPall (quadruple zeta from K on) with added diffuse functions, and with no counterpoise correction. Open shells are unrestricted, and so is a singlet where that lowers it. Each species has the spin that is lowest in ωB97M-V, which is the main method. ωB97M(2) is a double hybrid.", "CCSD(T)": "On restricted Hartree–Fock orbitals, in x2c-TZVPPall, plus MP2's change on going to x2c-QZVPPall with added diffuse functions. Hf to Hg instead have cc-pwCVTZ-PP and cc-pwCVQZ-PP, with core potentials. The valence is correlated, with any shells just under it, and the rest is frozen. It isn't extrapolated to a complete basis.", "thermal_terms": "An ideal gas at 1 bar, of rigid rotors with PBE0-D3(BJ)'s unscaled harmonic vibrations. The entropy of modes under about 100 cm⁻¹ is damped by Grimme's formula. Only one conformer counts, so entropies and free energies of floppy molecules are rough. All the methods share these terms, and the spin–orbit shift.", "charges_and_bond_orders": "Intrinsic charges and spin populations come from the DFT code's own form of intrinsic atomic orbitals, and bond orders are Wiberg–Mayer indices in similar orbitals.", "spin_orbit_coupling": "Only degenerate radicals' first-order lowering is counted, from their PBE0 orbitals, or for a free atom from the DFT code's built-in PBE atom."}, "check_against_measurements": "This reaction counts as unchecked, as the check had too few cases like it. On 30 measured exchange enthalpies (nearly all the mean, per ligand, of replacing all of a centre's halides, methyls or hydrides with HF or water), ωB97M-V is off by a mean of 5 kJ/mol (11%), and passes the marks that were set beforehand.", "check_of_the_search": "Of 139 random reactions that were searched again, with 2.5 times the effort and other random starts, 0 of 263 species and 2 of 32 saddles came out over 4 kJ/mol lower. The largest fall in a barrier was 41 kJ/mol (13%). The reaction enthalpies moved by a mean of 0.1 kJ/mol (0.04%). That leaves out 1 whose repeat hadn't ended.", "products_less_reactants": {"enthalpy_at_298_K_kJ_per_mol": {"ωB97M-V": 22.6, "PBE0-D3(BJ)": 13.9, "r²SCAN-D4": 20.9, "ωB97M(2)": 21.4, "CCSD(T)": 24.1}, "agreement": "The 5 values agree on its sign. They span 10 kJ/mol, or 45% of ωB97M-V's.", "its_parts_kJ_per_mol": {"ωB97M-V electronic energy": 15.3, "spin–orbit shift": 0.0, "PBE0-D3(BJ) zero-point energy": 9.2, "heating to 298 K": -1.8}, "PBE0-D3(BJ)_entropy_at_298_K_J_per_mol_K": 19, "ωB97M-V_Gibbs_energy_at_1_bar_kJ_per_mol": {"298 K": 17, "500 K": 12, "700 K": 6}, "D3(BJ)_dispersion's_part_of_PBE0's_value_kJ_per_mol": -0.8}, "barrier": {"path": "One step, in the reactant's spin, in which one molecule of the co-reactant binds to the centre, and passes a hydrogen to the leaving ligand's donor atom. No other mechanism was searched, and one may be faster. Any complex of the two reactants isn't calculated here. Where a Lewis acid meets a base such as NH3 or H2O, the barrier from their complex can be higher by 100 kJ/mol or more.", "search": "It's the lowest found in 32 tries with the learned potential OrbMol-v2, refined in PBE0-D3(BJ). Only the potential's own saddle, which lies close by, was followed downhill to both sides.", "check_against_measurements": "This kind of step is unchecked, as the check had no such case. A check on 9 measured activation energies (of β-hydride elimination from alkyls of B, Al and Ga, and of the decay of SiH4, Si2H6 and GeH4) missed its marks, as only 5 gave a saddle in PBE0. With ωB97M-V added for such saddles, 9 of the same cases give one, and ωB97M-V is off by a mean of 10 kJ/mol (6.3%), and most on Si2H6, whose saddle lies under its products. Its changes between like molecules are 83% off, and too few are clear for a verdict.", "notes": ["The saddle lies below the separate reactants, which first bind to each other.", "In enthalpy the saddle lies below the separate products, so parting those takes more than this barrier."], "from_the_separate_reactants_to_the_saddle_without_tunnelling": {"enthalpy_at_298_K_kJ_per_mol": {"ωB97M-V": -17.3, "PBE0-D3(BJ)": -34.9, "r²SCAN-D4": -36.8, "ωB97M(2)": -15.9, "CCSD(T)": -15.0}, "agreement": "The 5 values agree on its sign. They span 22 kJ/mol, or 126% of ωB97M-V's.", "its_parts_kJ_per_mol": {"ωB97M-V electronic energy": -14.1, "spin–orbit shift": 0.0, "PBE0-D3(BJ) zero-point energy": 0.5, "heating to 298 K": -3.7}, "PBE0-D3(BJ)_entropy_at_298_K_J_per_mol_K": -145, "ωB97M-V_Gibbs_energy_at_1_bar_kJ_per_mol": {"298 K": 26, "500 K": 57, "700 K": 87}, "D3(BJ)_dispersion's_part_of_PBE0's_value_kJ_per_mol": -12.1}, "saddle_in_PBE0-D3(BJ)": {"imaginary_wavenumber_cm⁻¹": 660, "breaking": [{"bond": "S–H", "length_Å": 1.512, "order": 0.64}, {"bond": "Al–O", "length_Å": 1.781, "order": 0.53}], "forming": [{"bond": "O–H", "length_Å": 1.407, "order": 0.26}, {"bond": "Al–S", "length_Å": 2.445, "order": 0.47}], "moving_hydrogen's_intrinsic_charge_e": 0.24, "centre's_intrinsic_charge_e": 1.35, "atoms_Å": "Al 0.000 0.000 0.000; C 0.118 -1.411 -2.453; O -0.481 -0.575 -1.515; H -0.628 -1.744 -3.181; H 0.910 -0.893 -3.009; H 0.558 -2.306 -1.995; C -1.962 1.996 0.415; O -0.995 1.079 0.833; H -2.394 1.733 -0.557; H -1.538 3.003 0.336; H -2.776 2.034 1.145; C 0.385 -1.593 2.391; O 0.804 -1.117 1.130; H 1.257 -1.920 2.961; H -0.282 -2.449 2.265; H -0.139 -0.817 2.954; S 2.294 0.841 -0.084; H 1.906 -0.290 0.841; H 2.675 0.001 -1.061"}}, "rates": {"method": "Transition-state theory for this one path, with no tunnelling or recrossing, for a free precursor molecule in 100 Pa of the co-reactant. It's capped where the step or its reverse would outrun the collisions of hard spheres 5 Å across. Where the two bind by over about 90 kJ/mol, most of the precursor can be held as their complex, and reacts more slowly than this. It's the forward rate alone, in the high-pressure limit, so a small molecule at a reactor's pressure can be far slower, and a surface far faster. The rates aren't checked against measurements, and an error of 10 kJ/mol changes one 8-fold at 300 °C. The methods share their entropies, whose error can be tenfold too, and isn't in the spread.", "200 °C": {"log10_of_the_rate_per_s": {"ωB97M-V": 4.2, "PBE0-D3(BJ)": 6.1, "r²SCAN-D4": 5.7, "ωB97M(2)": 4.0, "CCSD(T)": 3.9}, "spread_across_methods_in_powers_of_ten": 2.2, "in_ωB97M-V": {"set_by": "the saddle", "ΔH_kJ_per_mol": -17, "log10_of_the_prefactor_of_exp(−ΔH/RT)_per_s": 2.3}}, "300 °C": {"log10_of_the_rate_per_s": {"ωB97M-V": 3.9, "PBE0-D3(BJ)": 5.5, "r²SCAN-D4": 5.7, "ωB97M(2)": 3.8, "CCSD(T)": 3.7}, "spread_across_methods_in_powers_of_ten": 2.0, "in_ωB97M-V": {"set_by": "the saddle", "ΔH_kJ_per_mol": -16, "log10_of_the_prefactor_of_exp(−ΔH/RT)_per_s": 2.4}}, "400 °C": {"log10_of_the_rate_per_s": {"ωB97M-V": 3.7, "PBE0-D3(BJ)": 5.1, "r²SCAN-D4": 5.2, "ωB97M(2)": 3.6, "CCSD(T)": 3.5}, "spread_across_methods_in_powers_of_ten": 1.7, "in_ωB97M-V": {"set_by": "the saddle", "ΔH_kJ_per_mol": -15, "log10_of_the_prefactor_of_exp(−ΔH/RT)_per_s": 2.5}}}, "species": [{"species": "Al(OMe)3", "name": "trimethoxoaluminium", "formula": "C3H9AlO3", "spin": "singlet", "starts_relaxed": {"by the learned potential": 32, "by DFT, until clearly higher": 1}, "in_PBE0-D3(BJ)": {"bonds_to_the_centre": [{"ligand": "OMe", "count": 3, "distances_Å": {"Al–O": 1.678}, "bond_order": 0.78, "relaxed_force_constant_N_per_m": 415, "ligand's_intrinsic_charge_e": -0.5}], "angles_degrees": {"O–Al–O": [120]}, "centre's_charge_e": {"intrinsic": 1.5, "Bader": 2.52}, "dipole_moment_D": 0.0, "highest_filled_level_eV": -7.93, "orbital_gap_eV": 7.35, "zero_point_energy_kJ_per_mol": 332.8, "entropy_at_298_K_J_per_mol_K": 425, "strongest_harmonic_infrared_bands_[cm⁻¹,km/mol]": [[807, 199], [1178, 355], [1231, 687], [3010, 262], [3079, 233]], "atoms_Å": "Al 0.000 0.000 0.000; C 0.391 -1.110 -2.571; O -0.105 -0.164 -1.667; H -0.436 -1.577 -3.115; H 1.042 -0.623 -3.303; H 0.964 -1.902 -2.077; C -1.494 2.382 0.299; O -0.738 1.299 0.763; H -1.625 2.366 -0.788; H -1.005 3.323 0.569; H -2.485 2.373 0.762; C 1.104 -1.271 2.272; O 0.843 -1.135 0.904; H 2.183 -1.274 2.448; H 0.701 -2.220 2.637; H 0.663 -0.462 2.865"}}, {"species": "H2S", "name": "hydrogen sulfide", "formula": "H2S", "smiles": "S", "spin": "singlet"}, {"species": "Al(OMe)2(SH)", "name": "dimethoxo(sulfanyl)aluminium", "formula": "C2H7AlO2S", "spin": "singlet", "starts_relaxed": {"by the learned potential": 32, "by DFT, until clearly higher": 3}, "in_PBE0-D3(BJ)": {"bonds_to_the_centre": [{"ligand": "OMe", "count": 2, "distances_Å": {"Al–O": 1.678}, "bond_order": 0.78, "relaxed_force_constant_N_per_m": 404, "ligand's_intrinsic_charge_e": -0.5}, {"ligand": "SH", "count": 1, "distances_Å": {"Al–S": 2.173}, "bond_order": 1.02, "relaxed_force_constant_N_per_m": 228, "ligand's_intrinsic_charge_e": -0.28}], "angles_degrees": {"O–Al–O": [120], "O–Al–S": [119, 120]}, "centre's_charge_e": {"intrinsic": 1.27, "Bader": 2.44}, "dipole_moment_D": 0.98, "highest_filled_level_eV": -7.62, "orbital_gap_eV": 6.91, "zero_point_energy_kJ_per_mol": 246.7, "entropy_at_298_K_J_per_mol_K": 412, "strongest_harmonic_infrared_bands_[cm⁻¹,km/mol]": [[706, 142], [1177, 235], [1230, 481], [3011, 164], [3086, 104]], "atoms_Å": "Al 0.000 0.000 0.000; C -1.619 1.938 1.297; O -1.179 1.176 0.209; H -1.063 1.720 2.217; H -1.505 3.003 1.078; H -2.677 1.742 1.488; C -0.368 -0.551 -2.755; O 0.235 -0.708 -1.500; H -1.174 0.189 -2.742; H -0.785 -1.506 -3.088; H 0.378 -0.233 -3.489; S 1.242 -0.624 1.671; H 1.906 -1.501 0.899"}}, {"species": "MeOH", "name": "methanol", "formula": "CH4O", "smiles": "CO", "spin": "singlet"}], "run_times": ["search over shapes, conformers and spins, with the learned potential OrbMol-v2, 4 runs (3 to 16 atoms): 13 to 85 s each on 4 vCPUs (AMD EPYC, Intel Xeon).", "PBE0-D3(BJ) relaxations and vibrations, in the DFT code (16 atoms): 43 s on 8 vCPUs (AMD EPYC).", "single points in four functionals, with PBE0's charges and bond orders, in the DFT code, 2 runs (16 to 19 atoms): 41 to 92 s each on 8 vCPUs (AMD EPYC).", "PBE0-D3(BJ) relaxations and vibrations, in the DFT code, 3 runs (3 to 13 atoms): 8 to 189 s each on 4 vCPUs (AMD EPYC).", "single points in four functionals, with PBE0's charges and bond orders, in the DFT code, 3 runs (3 to 13 atoms): 10 to 82 s each on 4 vCPUs (AMD EPYC).", "CCSD(T) in a triple-zeta basis, and MP2 in a quadruple-zeta one, in the DFT code, 3 runs (13 to 19 atoms): 77 to 399 s each on 16 vCPUs (AMD EPYC).", "CCSD(T) in a triple-zeta basis, and MP2 in a quadruple-zeta one, in the DFT code, 2 runs (3 to 6 atoms): 5 to 7 s each on 4 vCPUs (AMD EPYC).", "search for the saddle point, with the learned potential OrbMol-v2 (19 atoms): 507 s on 4 vCPUs (AMD EPYC).", "PBE0-D3(BJ) saddle search and vibrations, in the DFT code (19 atoms): 131 s on 8 vCPUs (AMD EPYC)."]}